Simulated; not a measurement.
{"formula": "MnCoP2", "space_group": "Pmc2_1", "property": "plasma frequency and Fermi velocity", "method": {"name": "r²SCAN", "program": "The DFT code and BoltzTraP2 26.3.1", "known_error": "In our tests on 28 metals, its plasma frequencies missed the measured ones by 13% in the median and were mostly too high, most of all in the magnets Fe and FeSn, at 1.7 and 2.6 times the measured."}, "notes": ["BoltzTraP2 interpolated the bands from 1254 irreducible k-points. The sums over the Fermi surface are at 300 K, without spin–orbit coupling. The plasma frequency is Drude's, unscreened. All electrons are taken to have one mean free path λ, which isn't calculated. Correlations that make electrons heavier are left out.", "These are the figures of the magnetic order that is given, and can change much with that order.", "The remaining notes are on the crystal's structure and ground state.", "r²SCAN puts the magnetic metals Cr, Fe and Co too low in energy beside many of their compounds, so one that has been made can seem unstable, most of all where that element is among its competing phases.", "r²SCAN can give a metal moments that are too large, or that the real one lacks, and can choose the wrong order."], "values": {"plasma_frequency_eV": 1.49, "rms_fermi_velocity_1e5_m_per_s": 1.67, "resistivity_times_mean_free_path_1e-16_ohm_m2": 40.9, "lowest_plasma_frequency_eV": 1.22, "highest_plasma_frequency_eV": 1.67, "resistivity_times_mean_free_path_along_best_axis_1e-16_ohm_m2": 32.7, "resistivity_times_mean_free_path_along_worst_axis_1e-16_ohm_m2": 71.8}, "structure": {"cell": {"a": 3.254, "b": 5.669, "c": 5.066}, "sites": [["Mn", "2a", 0, 0.0454, 0], ["Co", "2b", 0.5, 0.4482, 0.0018], ["P", "2a", 0, 0.3335, 0.3098], ["P", "2b", 0.5, 0.1804, 0.6899]], "relaxed_in": "r²SCAN", "starting_structure": "a calculated one from the Materials Project"}, "ground_state": {"method": "r²SCAN", "program": "dft", "energy_above_hull_meV_per_atom": 55, "magnetic_order": "antiferromagnetic"}, "notes_on_the_results": {"notes": ["The plasma frequency is 1.67 eV along a, 1.55 along c and 1.22 along b, with a root mean square of 1.49. On their own k-mesh, these sums have 0.36 states per eV and atom at the Fermi level.", "The resistivity times λ is 32.7 × 10⁻¹⁶ Ω m² along c, 34.8 along a and 71.8 along b, with a harmonic mean of 40.9."]}, "run_times": {"this_property": ["r²SCAN single point with band energies, 9 runs (16 atoms, 462 k-points, spin-polarised): from 35 s (bands at 84 k-points) to 1.9 min (bands at 490 k-points) on 16 vCPUs (AMD EPYC), summing to 12 min.", "BoltzTraP2, band interpolation and Boltzmann transport, 4 runs (16 atoms, 14 bands): from 5 s (84 irreducible k-points) to 14 s (1,254 irreducible k-points) on 4 vCPUs (AMD EPYC), summing to 30 s.", "Together these used 3.2 vCPU-hours."]}}